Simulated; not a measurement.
{"formula": "ScMn2", "space_group": "Cmcm", "property": "relaxed structure and ground state", "method": {"name": "r²SCAN+D3", "program": "dft", "in_general": "The crystal is relaxed with density functional theory in a plane-wave PAW code, using r²SCAN+D3, with spin. That is r²SCAN, a meta-GGA functional, with the D3(BJ) correction for dispersion forces. DFT starts from a learned potential's guess (PET-MAD or PET-OMat) where that lies near the starting structure, and from the starting structure too where the guess goes far. A few collinear magnetic orders are tried wherever a moment survives, and the relaxation keeps the starting symmetry unless such an order lowers it. All this is at 0 K, for perfectly ordered crystals, without zero-point energy, spin–orbit coupling or a Hubbard U. D3 adds an attraction between pairs of atoms, whose strength goes by their elements and their numbers of neighbours. It is used with Becke–Johnson damping and without its three-body term. D4 has one, but its pair terms differ too, since they depend on charges and have other fitted numbers. In the binding between layers, chains or molecules, that difference outweighed the triples in about half of 38 crystals that we compared. For some elements the pairs' strength can change abruptly with the number of neighbours, which put steps of up to 75 meV per atom in the energies of their measured crystals as we scaled the cells. Such steps turned up with Cr, Mn, Fe, Co, Ni, Ge, Mo, Tc, Ru, Pd, In, Sn, W, Re, Tl and Pb, though seldom with some of them.", "caveats": ["In our tests, without D3, r²SCAN made most magnetic metals' net moments too large, a few by over half. A weak moment can be several times too large, and even a large one may not be real."]}, "notes": ["In our tests, without D3, r²SCAN made most magnetic metals' net moments too large, a few by over half. A weak moment can be several times too large, and even a large one may not be real.", "The dispersion term of r²SCAN+D3 can change abruptly with an atom's number of neighbours. As we scaled measured crystals' cells, this put steps of up to 75 meV per atom in the energies of some with Mn. We didn't check this crystal or its elements' references for such a step. One could make its cell and energy wrong."], "caution": "Some of these results are doubtful; see the notes after them.", "values": {"volume_Å3_per_atom": 16.35, "density_g_per_cm3": 5.24, "formation_energy_eV_per_atom": -0.144, "band_gap_eV": 0.0, "magnetic_order": "ferrimagnetic", "net_spin_moment_μB_per_formula_unit": 0.07, "largest_atomic_spin_moment_μB": 3.29}, "structure": {"cell": {"a": 5.235, "b": 8.891, "c": 8.43}, "sites": [["Sc", "8f", 0, 0.3296, 0.0633], ["Mn", "4a", 0, 0, 0], ["Mn", "4c", 0, 0.8118, 0.25], ["Mn", "8g", 0.2489, 0.5685, 0.25]], "relaxed_in": "r²SCAN+D3", "starting_structure": "a calculated one from the Materials Project", "before_relaxation": {"space_group": "P6_3/mmc", "cell": {"a": 5.342, "c": 8.235}, "sites": [["Sc", "4f", "1/3", "2/3", 0.0659], ["Mn", "2a", 0, 0, 0], ["Mn", "6h", 0.829, 0.658, 0.25]]}}, "notes_on_the_results": {"notes": ["Relaxed ScMn₂: space group Cmcm, 12 atoms in the primitive cell, 16.35 Å³ per atom, 5.24 g/cm³", "The crystal began in space group P6_3/mmc with 12 atoms in the primitive cell, and lost some of that symmetry.", "Neighbours: Sc has 12 Mn at 2.92 to 3.10 Å and 4 Sc (1 at 3.15, 2 at 3.16 and 1 at 3.21 Å). Mn1 has 6 Mn (4 at 2.56 and 2 at 2.69 Å) and 6 Sc (2 at 2.98 and 4 at 3.07 Å) [icosahedron]. Mn2 has 6 Mn (2 at 2.53, 2 at 2.63 and 2 at 2.69 Å) and 6 Sc (2 at 2.92 and 4 at 3.06 Å) [icosahedron]. Mn3 has 6 Mn at 2.53 to 2.63 Å and 6 Sc (2 at 2.95, 2 at 3.08 and 2 at 3.10 Å) [icosahedron].", "DFT ends in this structure both from the starting structure and from a learned potential's guess.", "Formation energy: −0.144 eV per atom, from hcp Sc (space group P6_3/mmc, ferromagnetic in r²SCAN+D3, unlike the real metal; the moments lower it by about 40 meV per atom) and antiferromagnetic δ-Mn (space group Im-3m, not its usual form).", "Magnetism: ferrimagnetic, with a net moment of 0.07 μB per formula unit (μ₀M = 0.017 T). Its opposed Mn moments are equal, as in an antiferromagnet, and it counts as ferrimagnetic only because no symmetry relates their sites. Spins are opposed in all of the Mn2–Mn3 pairs at 2.53 Å and in all of the Mn1–Mn3 pairs at 2.56 Å. The moments within atomic spheres, whose radii are about 0.4 of each atom's shortest bond and so grow with it, are Sc 0.04, Mn1 −3.24, Mn2 −3.29, Mn3 3.26 μB.", "This is the lowest state found from 25 collinear starts. On the structure relaxed from parallel spins, rougher runs with fewer k-points give the states these energies in meV per Mn, by the share of Mn–Mn pairs that are opposed: 8/9 at 2.57 Å, none at 2.72 Å and none at 4.36 Å, −34; this order (2/3 at 2.57 Å, 2/3 at 2.72 Å and 2/3 at 4.36 Å), −26; 2/3 at 2.57 Å, 2/3 at 2.72 Å and 1/3 at 4.36 Å, −10.5; 2/3 at 2.57 Å, 1/3 at 2.72 Å and 1/3 at 4.36 Å, −2.4; 2/3 at 2.57 Å, none at 2.72 Å and none at 4.36 Å, 0. With each relaxed and with the full k-points, this state lies 82 meV per Mn below the state that parallel spins led to. The order that is lowest in the list was relaxed too, and ended clearly higher. Some spins of a parallel start turned over by themselves, so there is no relaxed parallel state to compare with. The list leaves out further states, from +18.2 up.", "By our own fit to the orders' energies, the Mn–Mn pairs at 2.57 Å favour opposed spins, yet this order has 1/3 of them parallel. So a non-collinear order, which this search leaves out, is likely to be lower.", "This order ends lower than in the list, after a relaxation that strains the crystal by up to 3.6% and shifts atoms by up to 0.16 Å.", "Band gap (r²SCAN+D3): none, so it is a metal. The density of states at the Fermi level, averaged over about 0.1 eV, is 0.77 per eV per atom. Its spin polarisation is 25%, in favour of the majority spin."]}, "run_times": {"this_calculation": ["r²SCAN+D3 single point, 6 runs (12 atoms, spin-polarised): from 13 s to 2.3 min (both of those: 75 k-points) on 4 vCPUs (AMD EPYC), summing to 3.9 min.", "r²SCAN+D3 relaxation, 19 runs (spin-polarised): from 6 s (12 atoms, 100 k-points, 5 steps) to 78 s (12 atoms, 245 k-points, 7 steps) on 16 vCPUs (AMD EPYC), summing to 10 min.", "r²SCAN+D3 single point, 14 runs (12 atoms, spin-polarised, light settings): from 10 s to 28 s (both of those: 245 k-points) on 4 vCPUs (AMD EPYC), summing to 3.6 min.", "r²SCAN+D3 single point, 52 runs (spin-polarised): from 6 s (12 atoms, 245 k-points, light settings) to 25 s (12 atoms, 500 k-points) on 16 vCPUs (AMD EPYC), summing to 12 min.", "r²SCAN+D3 single point with band energies (12 atoms, 500 k-points, bands at 193 k-points, spin-polarised): 24 s on 16 vCPUs (AMD EPYC).", "s-dftd3, D3 dispersion energies at several volumes (12 atoms): 2 s on 4 vCPUs (AMD EPYC).", "Together these used 6.5 vCPU-hours."]}}